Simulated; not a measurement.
{"property": "capture of carriers at a defect's level", "host": "rutile GeO₂", "formula": "GeO2", "space_group": "P4_2/mnm", "defect": "Cd on a site of Ge", "symbol": "Cd_Ge", "level": "(-1/-2)", "series": ["Capture at the levels of Cd_Ge in rutile GeO₂", "Capture at the (-1/-2) level of Cd_Ge in rutile GeO₂, alone and with a neighbouring defect", "Capture at the (-1/-2) level of defects on a site of Ge in rutile GeO₂", "Capture at the (-1/-2) level of Cd on a cation's site, in several hosts"], "method": "Every value is calculated by DFT, and not measured, in our plane-wave PAW DFT code. Each is under its method's name: the screened hybrid HSE06; DD-r²SCAN, which is r²SCAN with a share of 1/ε∞ = 0.249 of unscreened exact exchange; the middle-range hybrid HISS; or plain r²SCAN, whose gap is too narrow. The cell has 144 sites, on r²SCAN's lattice, with one mean-value k-point and smooth cutoffs centred on 510 eV (HSE06 and HISS) and 540 eV (DD-r²SCAN and r²SCAN). Each charge's start came from a search of many sites, shapes and spins in r²SCAN and HSE06. HSE06 relaxed those starts. To find two states that a downhill path joins, one charge's structure is then given the other charge and relaxed. Each method relaxed both states at those spins, and followed each along the line through the minima, with closed shells kept unpolarised. Lower electronic states were searched for at both minima's structures, and not at the other points. The points take a looser SCF tolerance than the default, which moved a test's energy by under 0.2 meV. Where the carrier leaves its orbital on the defect, the difference of the two curves is extended as a straight line. Levels have Kumagai and Oba's correction (Phys. Rev. B 89, 195205), and count from that method's own band edges. The ions beyond the cell are added, as a second vibration that a point charge displaces, to the relaxation energies, Huang–Rhys factors, light, barriers and cross-sections. Cross-sections follow Alkauskas, Yan and Van de Walle (Phys. Rev. B 90, 075202), on each method's anharmonic curves. All take HSE06's electron–phonon coupling with the bands within 26 meV of the edge, uncorrected for the cell's charge, and a point charge's Sommerfeld factor at HSE06's harmonic mean mass. That analysis is by our own code. There is no spin–orbit coupling, dispersion term, vibrational entropy or narrowing of the gap by vibrations.", "lab_check": {"result": "This kind missed most of the marks that were set before it was compared with measurements. Only its levels passed. The figures are HSE06's, mostly for Si, Ge and GaN, and no gate oxide or silicon nitride was checked.", "levels": "Passed in HSE06 and DD-r²SCAN, and missed in the other two. 55 of 57 were found, and missed by 0.13 eV on average (10% of the gap), and by up to 0.67. DD-r²SCAN's missed by 0.13, HISS's by 0.18 and r²SCAN's by 0.28. Differences within a host missed by 0.14 eV, which is 90% of their mean size, though those over 0.2 eV had the right sign in 93% of pairs. The only three in oxides (Ga₂O₃ and ZnO) were all about 0.4 eV too shallow (34 to 71% of their depth). HSE06's gaps of GaN and AlN are 8% too narrow, and the other hybrids' 5 to 16% too wide. Oxides' gaps may be further off.", "relaxation_energies": "Missed. 20 were too large by 0.17 eV on average (53% of the measured mean), as an offset and not a factor, and the other hybrids' were larger still. In GaN about 0.07 eV of that comes from how the measured ones are defined. Changes within a host were good to 28%, and those over 0.1 eV had the right sign in 96% of pairs. Ten phonon energies were 37% too low, largely as they leave out the ions beyond the cell.", "light": "Missed. All 16 energies were too low, by 0.45 eV on average (17%; DD-r²SCAN's missed by 12% and HISS's by 11%) and by up to 1.3 in ZnO, though changes over 0.2 eV within a host all had the right sign. Ten widths in GaN were within 11% on average, but their order was unreliable.", "cross_sections": "Missed badly. 30 of 44 got a value. The 16 that release under three times their relaxation energy were off by a median factor of 10, and by up to 10⁵. The other 14 were off by a median factor of about 6,000, and by up to 10¹⁰ or more, nearly all too low, as were all 7 at attractive centres.", "barriers": "Missed. The cross-sections' own had a value for only 11, which missed by 0.02 eV on average, or as much as their size. Of the 16 classical barriers on the curves, 8 were under 0.1 eV, and the rest were 0.12 to 2.3 eV. So a high barrier or a small cross-section here doesn't show that the real capture is slow."}, "known_error": "A random sample, of 69 levels of 25 defects, was repeated in HSE06 in a cell about twice as large, at one k-point. In gaps over 2 eV the levels moved by 0.3% of the gap on average, the relaxation energies by 1.5% of their mean and the barriers by 5% of theirs. In narrower gaps those were 1.3%, 7% and 27%, the last mostly in a few cases. Cross-sections typically moved under twofold, but at worst by over 10⁵ (in Ge). By the later, fuller set of those repeats, about one in nine distances between the minima, and one in seven Huang–Rhys factors, moved by 10% or more. Searching 26 crossings in all coordinates changed their barriers by about 20% of their mean, and lowered 5 by over 0.1 eV. In a small cell, VASP's HSE06 repeated 172 sums of the two relaxation energies to 0.3% of their mean in the wider gaps, and to 0.5% in the narrower. In one more it ended in another electronic state, and was 55% higher. A barrier that rests on an extended curve is rough. Searching 47 defects again, with three times the random moves, found a state that was over 0.1 eV lower at 5 of their 154 stable charges (3%), all in oxides.", "definitions": "Q is the mass-weighted distance along the straight line from the higher charge's minimum (x = 0) to the lower's (x = 1). A charge's relaxation energy is its energy at the other's structure above its own minimum. Its phonon energy is from the cell's curvature along Q about that minimum, and its Huang–Rhys factor counts the phonons in its relaxation. A barrier on the curves is the least classical energy at which the two states meet, with the carrier at its band's edge. Tunnelling or a crossing off the line can make a real activation energy far lower, and a repulsive centre's field adds to it. Marcus's is (released − λ)²/4λ, for the mean relaxation energy λ, where the two are within twofold. A capture is inverted if it releases more than the final charge's relaxation energy. Light's energies are vertical ones, between the level and that band's edge. They're given where they lie in the gap and both charges keep the carrier on the defect, and don't show that it glows. A width is at half height, for a Gaussian. It takes one vibration along the line for all those in the cell, and so is narrower than they would give wherever soft and stiff ones both take part. A cross-section is for direct capture by many phonons alone, into one final structure, and is the coefficient over √(3kT/m), with the density-of-states mass. It leaves out capture through excited or hydrogen-like states, other vibrations, Auger capture and light, so a real one can be far larger. The carrier is taken to be in its band, though many oxides trap holes by themselves. A host's atom between the sites, with an empty site beside it, has sometimes just swung aside by about 1 Å, with its bonds whole. A small v is a vacancy.", "band_gap_eV": {"HSE06": 3.77, "DD-r²SCAN": 5.0, "HISS": 5.04, "r²SCAN": 2.5}, "level_above_valence_band_eV": {"HSE06": 1.43, "DD-r²SCAN": 1.88, "HISS": 1.74, "r²SCAN": 0.91}, "distance_between_the_minima_u½Å": {"HSE06": 0.96, "DD-r²SCAN": 0.98, "HISS": 1.01, "r²SCAN": 0.89}, "longest_move_of_an_atom_Å": {"HSE06": 0.06, "DD-r²SCAN": 0.07, "HISS": 0.07, "r²SCAN": 0.05}, "part_of_each_relaxation_energy_from_ions_beyond_the_cell_eV": 0.32, "states": [{"charge": -1, "net_spin_μB": 1, "structure_in_HSE06": "One Cd lies on a 6-fold site of Ge, with 6 O at 2.07 to 2.11 Å.", "relaxation_energy_eV": {"HSE06": 0.73, "DD-r²SCAN": 0.76, "HISS": 0.8, "r²SCAN": 0.64}, "phonon_energy_meV": {"HSE06": 61, "DD-r²SCAN": 62, "HISS": 64, "r²SCAN": 59}, "Huang_Rhys_factor": {"HSE06": 10.0, "DD-r²SCAN": 11.0, "HISS": 11.0, "r²SCAN": 8.9}}, {"charge": -2, "net_spin_μB": 0, "structure_in_HSE06": "One Cd lies on a 6-fold site of Ge, with 6 O at 2.11 to 2.13 Å.", "relaxation_energy_eV": {"HSE06": 0.78, "DD-r²SCAN": 0.82, "HISS": 0.87, "r²SCAN": 0.69}, "phonon_energy_meV": {"HSE06": 64, "DD-r²SCAN": 65, "HISS": 67, "r²SCAN": 63}, "Huang_Rhys_factor": {"HSE06": 11.0, "DD-r²SCAN": 11.0, "HISS": 12.0, "r²SCAN": 9.5}}], "electron_capture": {"reaction": "Cd_Ge(-1) + e⁻ → Cd_Ge(-2)", "centre": "repulsive", "energy_released_eV": {"HSE06": 2.35, "DD-r²SCAN": 3.12, "HISS": 3.3, "r²SCAN": 1.59}, "Marcus's_barrier_eV": {"HSE06": 0.84, "DD-r²SCAN": 1.72, "HISS": 1.8, "r²SCAN": 0.32}, "emitted_light_eV": {"HSE06": 1.56, "DD-r²SCAN": 2.3, "HISS": 2.42, "r²SCAN": 0.9}, "its_width_at_0_K_eV": {"HSE06": 0.58, "DD-r²SCAN": 0.6, "HISS": 0.62, "r²SCAN": 0.55}, "absorbed_light_that_frees_the_carrier_eV": {"HSE06": 3.07, "DD-r²SCAN": 3.87, "HISS": 4.1, "r²SCAN": 2.23}, "doubts_on_the_cross_section": "The coupling along the line is very weak, as it is where symmetry forbids it, so other vibrations, or a band just past the edge, may carry the capture.", "direct_multiphonon_cross_section_at_300_K_cm²": {"HSE06": "under 1e-24", "DD-r²SCAN": "under 1e-24", "HISS": "under 1e-24", "r²SCAN": 1.2e-24}, "in_HSE06": {"coupling_eV_per_u½Å": 0.0001, "coupling_taken_at": "Cd_Ge(-2)", "Sommerfeld_factor_at_300_K": 0.049}}, "hole_capture": {"reaction": "Cd_Ge(-2) + h⁺ → Cd_Ge(-1)", "centre": "attractive", "energy_released_eV": {"HSE06": 1.43, "DD-r²SCAN": 1.88, "HISS": 1.74, "r²SCAN": 0.91}, "barrier_rests_on_an_extended_curve_in": "DD-r²SCAN, HISS and r²SCAN", "barrier_on_the_curves_eV": {"r²SCAN": 0.03}, "Marcus's_barrier_eV": {"HSE06": 0.15, "DD-r²SCAN": 0.38, "HISS": 0.24, "r²SCAN": 0.02}, "emitted_light_eV": {"HSE06": 0.7, "DD-r²SCAN": 1.13, "HISS": 0.94, "r²SCAN": 0.27}, "its_width_at_0_K_eV": {"HSE06": 0.54, "DD-r²SCAN": 0.55, "HISS": 0.56}, "absorbed_light_that_frees_the_carrier_eV": {"HSE06": 2.21, "DD-r²SCAN": 2.7, "HISS": 2.61, "r²SCAN": 1.61}, "doubts_on_the_cross_section": "The coupling along the line is very weak, as it is where symmetry forbids it, so other vibrations, or a band just past the edge, may carry the capture. An attractive centre often captures much faster through its hydrogen-like states.", "direct_multiphonon_cross_section_at_300_K_cm²": {"HSE06": 3.5e-21, "DD-r²SCAN": 5.4e-23, "HISS": 5.6e-22, "r²SCAN": 4.3e-20}, "its_range_among_the_hybrids_in_decades": 1.8, "in_HSE06": {"coupling_eV_per_u½Å": 0.0, "coupling_taken_at": "Cd_Ge(-1)", "Sommerfeld_factor_at_300_K": 28.0, "coefficient_at_300_K_cm³_per_s": 3.6e-14, "cross_section_cm²": {"150 K": 5.5e-21, "450 K": 3.4e-21}, "its_activation_energy_near_300_K_eV": -0.01}}, "agreement_between_methods": {"the_level_lies": {"in the gap's lower half": "HSE06, DD-r²SCAN, HISS and r²SCAN"}, "the_lower_barrier_on_the_curves_is": {"the hole's": "HSE06, DD-r²SCAN, HISS and r²SCAN"}, "the_electron's_capture_is": {"inverted": "HSE06, DD-r²SCAN, HISS and r²SCAN"}, "the_hole's_capture_is": {"inverted": "HSE06, DD-r²SCAN, HISS and r²SCAN"}, "range_of_λ_among_the_hybrids_as_percent_of_its_mean": 11}, "atoms_in_HSE06": {"orbital_that_takes_the_carrier": "By Löwdin's projections at x = 0.5 and one k-point, which can make like atoms differ, it has 17% on Cd1 (mostly d), 17% on O1 (mostly p), 17% on O2 (mostly p), 16% on O3 (mostly p) and 16% on O4 (mostly p), and 2% on the half of the atoms that is furthest from the defect.", "bonds_and_near_distances_that_change_most_Å_from_-1_to_-2": ["O1–Cd1 2.069 → 2.133", "O2–Cd1 2.069 → 2.133", "O4–Cd1 2.070 → 2.133", "O3–Cd1 2.070 → 2.133", "Ge1–O1 1.848 → 1.793", "Ge2–O2 1.848 → 1.793"], "columns": "atom | place at x = 0, in Å from the defect's middle | move to x = 1, in Å | moments at x = 0 and 1, in μB | Bader charges likewise", "nearest_atoms": ["Cd1 | 0.00 0.00 0.00 | 0.00 0.00 0.00 | 0.20 0.00 | 1.53 1.39", "O1 | -0.91 0.91 1.62 | -0.02 0.02 0.06 | 0.17 0.00 | -1.22 -1.33", "O2 | 0.91 -0.91 -1.62 | 0.02 -0.02 -0.06 | 0.17 0.00 | -1.22 -1.33", "O3 | 0.91 -0.91 1.62 | 0.02 -0.02 0.06 | 0.17 0.00 | -1.22 -1.33", "O4 | -0.91 0.91 -1.62 | -0.02 0.02 -0.06 | 0.17 0.00 | -1.22 -1.33", "O5 | -1.49 -1.49 0.00 | 0.00 0.00 0.00 | 0.00 0.00 | -1.30 -1.30", "O6 | 1.49 1.49 0.00 | 0.00 0.00 0.00 | 0.00 0.00 | -1.30 -1.30", "Ge1 | -2.21 2.21 1.45 | 0.02 -0.02 0.01 | 0.00 0.00 | 2.64 2.63", "Ge2 | 2.21 -2.21 -1.45 | -0.02 0.02 -0.01 | 0.00 0.00 | 2.64 2.63"]}, "curves_in_HSE06": {"columns": "x | Q in u½Å | the cell's energy in eV above its own minimum, of Cd_Ge(-1) | of Cd_Ge(-2). Brackets mark a point that the curve leaves out, as one charge's electrons are changing their state there or before it, and a dash one that wasn't obtained.", "points": ["-2.43 | -2.33 | 2.608 | 5.579", "-1.80 | -1.73 | 1.407 | 3.685", "-1.19 | -1.14 | 0.606 | 2.238", "-0.58 | -0.56 | 0.143 | 1.161", "0.00 | 0.00 | 0.000 | 0.459", "0.25 | 0.24 | 0.026 | 0.258", "0.50 | 0.48 | 0.102 | 0.114", "0.75 | 0.72 | 0.228 | 0.029", "1.00 | 0.96 | 0.402 | 0.000", "1.55 | 1.49 | 0.954 | 0.139", "2.15 | 2.06 | (1.683) | 0.599", "2.76 | 2.65 | – | 1.399", "3.40 | 3.26 | – | 2.600"]}, "host_crystal": {"primitive_cell_Å": ["0.0000 0.0000 2.8701", "4.4116 0.0000 0.0000", "0.0000 4.4116 0.0000"], "supercell_matrix": [[3, 0, 2], [-3, 2, 0], [-3, 0, 2]], "nearest_image_Å": 12.3, "means_over_directions_in_r²SCAN": {"optical_permittivity": 4.02, "static_permittivity": 13.1, "mean_longitudinal_optical_phonon_meV": 91}, "masses_of_one_band_and_valley_in_HSE06": {"electron": {"density_of_states": 0.27, "harmonic_mean": 0.27}, "hole": {"density_of_states": 1.3, "harmonic_mean": 1.3}}}, "run_times": ["HSE06 relaxation and search for lower electronic states in our DFT code, 3 runs (144 atoms): 20 to 24 s each on one H100.", "HSE06 in our DFT code: both charges' relaxations, the points of both curves, and the searches for lower electronic states (144 atoms): 139 s on one H100.", "HSE06 relaxation of the perfect supercell, and band edges in the primitive cell, in our DFT code (144 atoms): 15 s on one H100.", "HSE06 electron–phonon couplings with the band edges in our DFT code (144 atoms): 115 s on one H100.", "DD-r²SCAN in our DFT code: both charges' relaxations, the points of both curves, and the searches for lower electronic states (144 atoms): 179 s on one H100.", "DD-r²SCAN relaxation of the perfect supercell, and band edges in the primitive cell, in our DFT code (144 atoms): 16 s on one H100.", "HISS in our DFT code: both charges' relaxations, the points of both curves, and the searches for lower electronic states (144 atoms): 190 s on one H100.", "HISS relaxation of the perfect supercell, and band edges in the primitive cell, in our DFT code (144 atoms): 26 s on one H100.", "r²SCAN in our DFT code: both charges' relaxations, the points of both curves, and the searches for lower electronic states (144 atoms): 551 s on 32 vCPUs (AMD EPYC 9755).", "r²SCAN relaxation of the perfect supercell, and band edges in the primitive cell, in our DFT code (144 atoms): 33 s on 32 vCPUs (Intel Xeon)."]}